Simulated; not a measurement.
{"formula": "Li4RhAgSn2", "space_group": "P-4m2", "property": "band gap", "method": {"name": "HSE06, without phonons or spin–orbit coupling", "program": "dft", "known_error": "In our tests HSE06 closed several narrow gaps, of up to 0.3 eV, and an optical one of 0.75 eV. A zero can also be false where the real crystal has a lower symmetry."}, "structure": {"cell": {"a": 4.514, "c": 6.421}, "sites": [["Li", "1a", 0, 0, 0], ["Li", "1c", 0.5, 0.5, 0.5], ["Li", "2g", 0, 0.5, 0.2425], ["Rh", "1b", 0.5, 0.5, 0], ["Ag", "1d", 0, 0, 0.5], ["Sn", "2g", 0, 0.5, 0.7725]], "relaxed_in": "r²SCAN", "starting_structure": "a calculated one from the Open Quantum Materials Database"}, "values": {"band_gap_eV": 0.0, "band_gap_with_spin_orbit_eV": null}, "ground_state": {"method": "r²SCAN", "program": "dft", "energy_above_hull_meV_per_atom": 9, "band_gap_eV": 0.0, "band_gap_with_spin_orbit_eV": 0.0, "magnetic_order": "none"}, "notes_on_the_results": {"notes": ["HSE06 with spin–orbit coupling wasn't run, since so plain a metal would have no gap with it either."]}, "run_times": {"this_property": ["HSE06 single point with band energies (8 atoms, 108 k-points, bands at 6 k-points): 22 s on 16 vCPUs (Intel Xeon)."]}}